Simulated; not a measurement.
{"formula": "Ba2GaAl3", "space_group": "Pmm2", "property": "orbital make-up of the electronic states", "method": {"name": "r²SCAN, with Löwdin's projections of the states", "program": "our DFT code", "known_error": "In our tests on 61 crystals, our DFT code and VASP agreed within 0.05 eV on a centre and 1 point on a share nine times in ten, but another choice of orbitals often changes a share by 10 to 60% of itself, and typically moves a centre by 0.1 eV, or by 0.3 for an early metal's d and 0.7 for a metal's p."}, "notes": ["Our DFT code projects the states on free atoms' orbitals, made orthogonal by Löwdin's method, and our own script averages over energy, so counts and shares are approximate.", "A shell's centre is the mean energy of the middle 80% of its filled states, over all its element's atoms, and its marks are the means around their 10% and 90% points. Its count includes its share of the bonds, so a formally empty shell has one too.", "Energies are from the Fermi level, and states are counted down to −17 eV. A shell may have gaps between its marks, so its centre is a mean and needn't be a level. Weight in a distant band can pull a mark far out, and the centre too.", "Densities of states are of both spins, and are converged to about 5%, except beside narrow peaks and in dips. Those at the Fermi level are averaged over about 0.1 eV, so beside a steep edge they take in its tail.", "The rest of the states lies in shells that aren't named, such as most elements' outer s, or in no orbital, as between the atoms. Most metals' empty p shells aren't projected on, so their neighbours' counts and shares take in part of that weight.", "The empty d shell of Ba is projected on for the shares, and not for the counts.", "The d shell of Ba is wide enough to take in part of the neighbours' states, so its weight at the Fermi level can be too high.", "These states are calculated without spin–orbit coupling, which would split Ba 5p."], "caution": "The crystal's structure or ground state is in some doubt; see the notes after the results.", "structure": {"cell": {"a": 4.533, "b": 5.158, "c": 7.867}, "sites": [["Ba", "1a", 0, 0, 0], ["Ba", "1c", 0.5, 0, 0.4949], ["Ga", "1b", 0, 0.5, 0.3309], ["Al", "1b", 0, 0.5, 0.6593], ["Al", "1d", 0.5, 0.5, 0.1679], ["Al", "1d", 0.5, 0.5, 0.8306]], "relaxed_in": "r²SCAN", "starting_structure": "a calculated one from the Alexandria database"}, "values": {"filled_shells": {"Ba 5p": {"electrons_per_atom": 6.0, "centre_eV": -13.81, "lower_mark_eV": -14.0, "upper_mark_eV": -13.6}, "Ga 4s": {"electrons_per_atom": 1.2, "centre_eV": -6.34, "lower_mark_eV": -7.5, "upper_mark_eV": -3.2}, "Ga 4p": {"electrons_per_atom": 2.7, "centre_eV": -1.86, "lower_mark_eV": -5.6, "upper_mark_eV": -0.5}, "Al 3p": {"electrons_per_atom": 2.6, "centre_eV": -1.91, "lower_mark_eV": -6.2, "upper_mark_eV": -0.5}}, "states_at_the_fermi_level_per_eV_per_atom": 0.43, "mean_states_per_eV_per_atom_in_ranges_from_the_fermi_level": {"−1.5 to 0 eV": 0.7, "−0.3 to 0 eV": 0.27, "0 to 0.3 eV": 0.66, "0 to 1.5 eV": 0.44}, "shares_at_the_fermi_level_percent": {"Al 3p": 44, "Ba 5d": 30, "Ga 4p": 20, "the rest": 5}, "states_at_the_fermi_level_per_eV_per_atom_of_its_element": {"Ba 5d": 0.38, "Ga 4s": 0.005, "Ga 4p": 0.52, "Al 3p": 0.38}}, "ground_state": {"method": "r²SCAN", "program": "our DFT code", "energy_above_hull_meV_per_atom": 25, "magnetic_order": "ferrimagnetic"}, "notes_on_the_results": {"notes": ["Within 1.5 eV of the Fermi level the density of states, per eV and atom and averaged over about 0.1 eV, is highest (1.53) at −0.75 eV. It stays above half of that from −1.03 to −0.58 eV. Within 1.5 eV of the Fermi level it is lowest (0.18) at +1.40 eV.", "The remaining notes are on the crystal's structure and ground state.", "DFT often gives a metal weak moments that the real one lacks, so this one's may not be real."]}, "run_times": {"this_property": ["Our DFT code, r²SCAN single point with density of states, 2 runs (6 atoms, 280 k-points, 1,755-point k-mesh for the density of states, spin-polarised): 53 to 64 s each on 16 vCPUs (AMD EPYC).", "Of these, the runs added for the analysis of the shells (methods run: r²SCAN) used 17 vCPU-minutes.", "Of these, the runs added for the analysis of the Fermi level (methods run: r²SCAN) used 14 vCPU-minutes.", "A calculation may also rest on runs that weren't added for it."]}}